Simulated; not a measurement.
{"formula": "PtSnSe4", "space_group": "P2/m", "property": "lattice thermal conductivity", "of": {"temperature_K": 600}, "method": {"name": "the phonons' Boltzmann equation with three-phonon, four-phonon and isotope scattering, and wave-like tunnelling between branches, on forces from r²SCAN+rVV10", "program": "The DFT code, phono3py 4.13 and FourPhonon 1.3, with our own scripts for the force constants", "known_error": "In our test of r²SCAN+rVV10 near 300 K on 14 crystals of layers or chains, and none of molecules, it was typically a factor of 1.4 from the measured value, and mostly too high."}, "notes": ["The crystal is taken as perfectly ordered, and any mixing of its elements on one kind of site, as in a solid solution, would usually lower the conductivity, and greatly if their masses differ widely.", "The conductivity is a mean over directions, for the perfect lattice as it is at 0 K, whether or not that survives to this temperature.", "The force constants were fitted to the forces in 244 randomly displaced supercells, with Born charges found by perturbation theory with r²SCAN.", "Across weak bonds the value is the least sure: in three layered crystals, other random supercells moved it by 11 to 24%, and the ratio of the best direction to the worst by up to 37%.", "The strongest bonds set the cubic forces' share, which says little of a loosely held atom.", "The carriers' medians are weighted by the heat that each mode carries, and that of the free path needn't be the product of the other two. These medians follow whichever modes still carry the heat, so more scattering can raise them.", "The carriers' speed along a direction is only its part that way, and the figures that name no direction are of the mean.", "Branches are counted from the lowest at each wavevector.", "The phonons' mesh has 2,057 wavevectors, and a listed mode's share of the heat is that of all its equivalent wavevectors together. The modes nearest Γ also stand for the longer waves that the mesh misses, so their shares, and those of the lowest frequencies, depend on the mesh.", "Tunnelling between branches is in the conductivity, and is left out of the shares of the heat and of the medians.", "The grains' walls are taken to scatter every phonon. The values by axis within one grain include tunnelling.", "An element's sites are numbered in the order in which the structure lists them.", "Wavevectors q are in the reciprocal axes of the conventional cell.", "The values leave out spin–orbit coupling."], "caution": "The crystal's structure or ground state is in some doubt; see the notes after the results.", "structure": {"cell": {"a": 6.519, "b": 3.78, "c": 5.784, "beta": 91.2}, "sites": [["Pt", "1a", 0, 0, 0], ["Sn", "1e", 0.5, 0.5, 0], ["Se", "2m", 0.3171, 0, 0.2601], ["Se", "2n", 0.1432, 0.5, 0.763]], "relaxed_in": "r²SCAN+rVV10", "starting_structure": "a calculated one from the Open Quantum Materials Database"}, "values": {"conductivity_W_per_m_K": 6.5, "conductivity_by_axis_W_per_m_K": {"a": 8.7, "b": 10, "c": 0.71}, "isotopically_pure_conductivity_W_per_m_K": 6.6, "conductivity_in_100_nm_grains_W_per_m_K": 4.5, "conductivity_by_axis_within_one_100_nm_grain_W_per_m_K": {"a": 6.0, "b": 7.1, "c": 0.46}, "frequency_below_which_heat_is_carried_in_100_nm_grains_cm-1": {"50%": 65, "90%": 116}, "percent_of_heat_by_the_lowest_three_branches_in_100_nm_grains": 64, "lattice_thermal_diffusivity_mm2_per_s": 3.8, "isochoric_heat_capacity_MJ_per_m3_K": 1.72, "heat_carriers": {"median_free_path_nm": 29, "median_speed_km_per_s": 2.3, "median_lifetime_ps": 11, "percent_of_heat_capacity_that_carries_half_the_heat": 3.2}, "heat_carriers_along_the_best_direction": {"median_speed_km_per_s": 2.1, "median_lifetime_ps": 10, "percent_of_heat_capacity_that_carries_half_the_heat": 2.2}, "heat_carriers_along_the_worst_direction": {"median_speed_km_per_s": 0.86, "median_lifetime_ps": 27, "percent_of_heat_capacity_that_carries_half_the_heat": 0.25}, "frequency_below_which_heat_is_carried_cm-1": {"50%": 56, "90%": 109}, "percent_of_heat_by_frequency_cm-1": {"0 to 20": 8, "20 to 40": 24, "40 to 60": 23, "60 to 80": 19, "80 to 100": 13, "100 to 120": 8, "120 to 140": 3, "over 140": 3}, "percent_of_heat_by_branch": {"1": 11, "2": 24, "3": 36, "4": 15, "5": 8, "6": 3, "7 to 18": 3}, "modes_that_carry_the_most_heat": [{"branch": 3, "at": "q = (0, 1/17, 0)", "equivalent_wavevectors": 2, "frequency_cm-1": 23, "speed_km_per_s": 4.3, "lifetime_ps": 90, "percent_of_heat": 1.6}, {"branch": 3, "at": "q = (1/11, 0, 0)", "equivalent_wavevectors": 2, "frequency_cm-1": 21, "speed_km_per_s": 4.4, "lifetime_ps": 95, "percent_of_heat": 1.5}, {"branch": 3, "at": "q = (0, 1/17, 1/11)", "equivalent_wavevectors": 4, "frequency_cm-1": 24, "speed_km_per_s": 4.1, "lifetime_ps": 52, "percent_of_heat": 1.4}, {"branch": 3, "at": "q = (1/11, 0, −1/11)", "equivalent_wavevectors": 2, "frequency_cm-1": 21, "speed_km_per_s": 4.0, "lifetime_ps": 100, "percent_of_heat": 1.3}, {"branch": 3, "at": "q = (1/11, 1/17, 0)", "equivalent_wavevectors": 4, "frequency_cm-1": 30, "speed_km_per_s": 4.2, "lifetime_ps": 38, "percent_of_heat": 1.1}, {"branch": 2, "at": "q = (1/11, 1/17, −1/11)", "equivalent_wavevectors": 4, "frequency_cm-1": 18, "speed_km_per_s": 2.5, "lifetime_ps": 110, "percent_of_heat": 1.0}, {"branch": 3, "at": "q = (1/11, 1/17, 1/11)", "equivalent_wavevectors": 4, "frequency_cm-1": 31, "speed_km_per_s": 4.0, "lifetime_ps": 42, "percent_of_heat": 1.0}, {"branch": 2, "at": "q = (1/11, 1/17, 0)", "equivalent_wavevectors": 4, "frequency_cm-1": 19, "speed_km_per_s": 2.7, "lifetime_ps": 73, "percent_of_heat": 0.8}], "heat_capacity_weighted_anharmonic_linewidth_percent_of_frequency": 1.7, "cubic_forces_at_classical_thermal_displacements_percent_of_harmonic": 21, "four_phonon_percent_of_heat_carrying_phonons_scattering": 8, "tunnelling_percent_of_conductivity": 1}, "ground_state": {"method": "r²SCAN+rVV10", "program": "dft", "energy_above_hull_meV_per_atom": 13, "magnetic_order": "none"}, "notes_on_the_results": {"notes": ["The conductivity would be 10% higher without four-phonon scattering, and 10% lower in the relaxation-time approximation.", "Our own correction for the longest sound waves, which phono3py's mesh samples poorly, gives 6% of the conductivity.", "By the fitted force constants, the lowest optical mode at Γ is 85 cm⁻¹, with 39% of its kinetic energy on Se (22% on Se1 and 17% on Se2), 36% on Sn and 25% on Pt; and the lowest mode of the waves that double the cell, at q = (0, 0, 1/2), is 20 cm⁻¹, moving the atoms mostly along b, with 48% of its kinetic energy on Se (24% on Se1 and 24% on Se2), 32% on Pt and 21% on Sn. Under 40 cm⁻¹ the fit can be off by tens of cm⁻¹, and can hide a weak instability. A mode can be low because its atoms are heavy, so these shares needn't show which atom is held most loosely.", "A separate calculation of its harmonic spectrum, by frozen waves, found no imaginary mode at its own wavevectors.", "The remaining notes are on the crystal's structure and ground state.", "The crystal's relaxation moved far from the starting structure.", "The crystal lies 13 meV per atom above another structure of this formula, one from our own calculations in space group P-1.", "At its size, the gap in r²SCAN+rVV10 is typically 20 to 40% too narrow, by our tests, and can be under half the real one."]}, "run_times": {"this_property": ["Drawing of randomly displaced supercells: 1 s on 4 vCPUs (Intel Xeon).", "r²SCAN+rVV10 single point, 150 runs: from 15 s (18 atoms, 18 k-points) to 32 s (30 atoms, 2×2×2 k-mesh) on 4 vCPUs (AMD EPYC), summing to 54 min.", "r²SCAN+rVV10 single point, 98 runs: from 8 s (30 atoms, 10 k-points) to 21 s (30 atoms, 3×3×3 k-mesh) on 16 vCPUs, summing to 19 min.", "r²SCAN DFPT permittivity and Born charges with their ground state (6 atoms, 168 k-points, 672-point k-mesh for the density and further k-points of its own for the field's response): 69 s on 16 vCPUs (AMD EPYC).", "phono3py and FourPhonon, phonon Boltzmann transport with three-phonon scattering and randomly sampled four-phonon processes, after a fit of force constants to given forces (6 atoms, 2,057 three-phonon q-points): 8.2 min on 16 vCPUs (AMD EPYC).", "Together these used 11 vCPU-hours."]}}